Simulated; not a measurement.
{"formula": "Sr2Ta2O7", "space_group": "Cmc2_1", "property": "phonon spectrum", "method": {"name": "harmonic phonons by finite displacements in r²SCAN", "program": "Our DFT code for the forces and phonopy 4.13 for the interpolation, with our own scripts for the force constants and sums", "known_error": "In our tests of r²SCAN, 11 of 136 crystals with a measured structure had an imaginary mode, and in 7 crystals whose lowest mode was at 20i to 73i cm⁻¹, VASP's lay within 9 cm⁻¹ of it."}, "notes": ["The force constants are from frozen waves at 12 distinct wavevectors, on a superlattice that is at least 11 Å across.", "The LO–TO splitting is from Born charges and ε∞ found by perturbation theory in our DFT code with r²SCAN.", "The optical frequencies at Γ are without the shift of the longitudinal modes.", "The zone's boundary is listed only where a wave doubles the cell.", "The dispersion's lines are in the reciprocal axes of the conventional cell, and run from Γ up to the wave that doubles the primitive cell. A point with * is interpolated, which is least sure for the lowest branches, and can make a real mode imaginary. At ζ = 0 the longitudinal modes have their shift for that direction.", "A negative frequency is an imaginary one.", "Wavevectors q are in the reciprocal axes of the conventional cell. After ≡ comes the shortest equivalent one.", "The values leave out spin–orbit coupling.", "The remaining notes are on the crystal's structure and ground state.", "In a wide-gap oxide of Ti, V, Nb, Ta, Mo or W, the gap in r²SCAN is typically 0 to 15% below the measured edge of absorption, by our tests."], "caution": "Some of these results are doubtful; see the notes after them.", "values": {"has_imaginary_modes": true, "most_imaginary_frequency_cm-1": -68, "most_imaginary_at": "q = (1/2, 1/2, 0)", "highest_frequency_cm-1": 915, "optical_frequencies_at_gamma_cm-1": [22, 58, 60, 66, 84, 89, 89, 97, 101, 106, 111, 117, 121, 123, 129, 130, 139, 141, 144, 167, 177, 184, 193, 208, 212, 224, 236, 242, 250, 254, 257, 273, 287, 295, 306, 314, 319, 324, 332, 341, 353, 356, 357, 359, 365, 427, 437, 439, 462, 546, 548, 568, 574, 598, 609, 612, 632, 681, 705, 811, 829, 869, 877], "highest_longitudinal_frequency_at_gamma_cm-1": 879, "frequencies_at_zone_boundary_cm-1": {"q = (1/2, 1/2, 0)": [-68, 52, 55, 68, 83, 84, 91, 110, 110, 111, 112, 122, 123, 126, 129, 131, 151, 153, 160, 165, 173, 178, 190, 191, 205, 205, 206, 217, 218, 227, 233, 239, 261, 266, 280, 286, 292, 298, 321, 350, 357, 388, 390, 401, 407, 428, 433, 434, 437, 456, 462, 465, 521, 546, 606, 607, 638, 640, 691, 691, 700, 701, 868, 875, 907, 915], "q = (1, 0, 0) ≡ (0, 1, 0)": [20, 32, 35, 42, 49, 71, 72, 73, 82, 83, 92, 101, 106, 113, 118, 118, 121, 123, 131, 139, 153, 162, 168, 174, 184, 196, 207, 209, 231, 236, 239, 251, 255, 258, 272, 287, 291, 310, 320, 327, 328, 337, 355, 356, 356, 359, 362, 415, 432, 435, 460, 462, 545, 549, 569, 574, 598, 605, 625, 682, 705, 752, 833, 834, 870, 879], "q = (1/2, 1/2, 1/2)": [51, 51, 76, 76, 84, 84, 102, 102, 106, 106, 108, 108, 125, 125, 145, 145, 148, 148, 154, 154, 191, 191, 205, 205, 209, 209, 222, 222, 244, 244, 252, 252, 278, 278, 313, 313, 330, 330, 353, 353, 375, 375, 381, 381, 393, 393, 422, 422, 440, 440, 462, 462, 512, 512, 625, 625, 644, 644, 677, 677, 714, 714, 889, 889, 895, 895], "q = (1, 0, 1/2) ≡ (0, 1, 1/2)": [67, 67, 71, 71, 84, 84, 91, 91, 105, 105, 112, 112, 114, 114, 119, 119, 137, 137, 152, 152, 164, 164, 178, 178, 215, 215, 220, 220, 238, 238, 253, 253, 268, 268, 289, 289, 302, 302, 320, 320, 330, 330, 347, 347, 357, 357, 393, 393, 398, 398, 446, 446, 548, 548, 551, 551, 584, 584, 658, 658, 773, 773, 827, 827, 860, 860], "q = (0, 0, 1/2)": [69, 69, 71, 71, 84, 84, 85, 85, 111, 111, 112, 112, 114, 114, 115, 115, 138, 138, 150, 150, 165, 165, 178, 178, 216, 216, 220, 220, 236, 236, 254, 254, 269, 269, 288, 288, 300, 300, 320, 320, 332, 332, 347, 347, 357, 357, 392, 392, 399, 399, 446, 446, 546, 546, 551, 551, 584, 584, 660, 660, 773, 773, 827, 827, 860, 860]}, "dispersion_cm-1": {"(ζ, 0, 0)": {"ζ = 0": [0, 0, 0, 22, 58, 60, 66, 84, 89, 89, 97, 101, 111, 112, 117, 121, 125, 129, 130, 139, 141, 144, 167, 177, 193, 208, 212, 224, 236, 242, 250, 254, 257, 267, 281, 295, 306, 314, 319, 324, 329, 333, 353, 355, 357, 359, 365, 427, 432, 437, 439, 462, 546, 563, 568, 574, 609, 612, 632, 681, 705, 793, 811, 829, 869, 877], "ζ = 1/2*": [-68, 52, 55, 70, 76, 89, 91, 108, 110, 111, 112, 122, 123, 126, 129, 131, 152, 153, 159, 165, 174, 177, 190, 191, 204, 206, 206, 217, 218, 227, 235, 237, 263, 264, 279, 287, 293, 296, 322, 350, 356, 388, 390, 400, 407, 429, 431, 434, 438, 456, 462, 465, 521, 546, 606, 607, 638, 641, 691, 691, 701, 701, 868, 875, 907, 915], "ζ = 1": [20, 32, 35, 42, 49, 71, 72, 73, 82, 83, 92, 101, 106, 113, 118, 118, 121, 123, 131, 139, 153, 162, 168, 174, 184, 196, 207, 209, 231, 236, 239, 251, 255, 258, 272, 287, 291, 310, 320, 327, 328, 337, 355, 356, 356, 359, 362, 415, 432, 435, 460, 462, 545, 549, 569, 574, 598, 605, 625, 682, 705, 752, 833, 834, 870, 879]}, "(0, ζ, 0)": {"ζ = 0": [0, 0, 0, 22, 58, 60, 66, 84, 89, 89, 97, 101, 106, 117, 121, 123, 129, 130, 132, 139, 141, 144, 167, 184, 185, 193, 208, 212, 224, 236, 243, 250, 254, 259, 273, 287, 296, 306, 314, 324, 333, 341, 353, 356, 357, 359, 363, 417, 427, 439, 459, 462, 546, 548, 568, 574, 598, 609, 623, 681, 705, 752, 829, 837, 869, 879], "ζ = 1/2*": [14, 19, 26, 35, 51, 62, 70, 83, 84, 88, 95, 100, 106, 118, 118, 122, 122, 124, 131, 139, 149, 154, 167, 181, 184, 194, 208, 210, 228, 236, 241, 250, 255, 258, 272, 287, 293, 308, 317, 325, 331, 339, 354, 356, 356, 359, 362, 416, 429, 437, 459, 462, 545, 548, 569, 574, 598, 607, 624, 681, 705, 752, 831, 836, 869, 879], "ζ = 1": [20, 32, 35, 42, 49, 71, 72, 73, 82, 83, 92, 101, 106, 113, 118, 118, 121, 123, 131, 139, 153, 162, 168, 174, 184, 196, 207, 209, 231, 236, 239, 251, 255, 258, 272, 287, 291, 310, 320, 327, 328, 337, 355, 356, 356, 359, 362, 415, 432, 435, 460, 462, 545, 549, 569, 574, 598, 605, 625, 682, 705, 752, 833, 834, 870, 879]}, "(0, 0, ζ)": {"ζ = 0": [0, 0, 0, 35, 58, 60, 66, 84, 89, 95, 101, 106, 111, 117, 120, 122, 123, 130, 139, 141, 144, 162, 167, 177, 184, 196, 212, 217, 236, 242, 250, 253, 257, 273, 287, 295, 295, 314, 319, 323, 333, 341, 353, 356, 357, 359, 365, 376, 427, 437, 439, 462, 546, 548, 574, 584, 598, 612, 632, 681, 705, 796, 811, 831, 869, 877], "ζ = 1/4*": [40, 50, 64, 69, 72, 75, 84, 86, 89, 98, 106, 113, 114, 119, 122, 124, 127, 130, 131, 151, 153, 168, 172, 176, 195, 201, 222, 228, 233, 246, 250, 257, 270, 271, 274, 278, 303, 303, 316, 328, 335, 347, 352, 355, 356, 357, 359, 383, 419, 420, 437, 457, 549, 549, 563, 567, 576, 594, 659, 673, 726, 795, 823, 828, 865, 869], "ζ = 1/2": [69, 69, 71, 71, 84, 84, 85, 85, 111, 111, 112, 112, 114, 114, 115, 115, 138, 138, 150, 150, 165, 165, 178, 178, 216, 216, 220, 220, 236, 236, 254, 254, 269, 269, 288, 288, 300, 300, 320, 320, 332, 332, 347, 347, 357, 357, 392, 392, 399, 399, 446, 446, 546, 546, 551, 551, 584, 584, 660, 660, 773, 773, 827, 827, 860, 860]}}, "density_of_states": {"bin_width_cm-1": 50, "percent_of_modes": [1, 10, 16, 10, 9, 9, 6, 7, 7, 2, 2, 3, 4, 3, 2, 1, 1, 4, 1], "percent_imaginary": 0.1}, "mean_frequency_cm-1": null, "zero_point_energy_meV_per_atom": null, "vibrational_entropy_J_per_K_mol_atoms": null, "isochoric_heat_capacity_J_per_K_mol_atoms": null}, "structure": {"cell": {"a": 3.959, "b": 27.291, "c": 5.7}, "sites": [["Sr", "4a", 0, 0.0533, 0], ["Sr", "4a", 0, 0.2133, 0.4838], ["Ta", "4a", 0, 0.3402, 0.4919], ["Ta", "4a", 0, 0.4449, 0.9975], ["O", "4a", 0, 0.0471, 0.501], ["O", "4a", 0, 0.1494, 0.998], ["O", "4a", 0, 0.292, 0.7234], ["O", "4a", 0, 0.2954, 0.2471], ["O", "4a", 0, 0.3985, 0.7513], ["O", "4a", 0, 0.403, 0.2668], ["O", "4a", 0, 0.4979, 0.7413]], "relaxed_in": "r²SCAN", "starting_structure": "a calculated one from the Materials Project"}, "ground_state": {"method": "r²SCAN", "program": "our DFT code", "energy_above_hull_meV_per_atom": 0, "magnetic_order": "none"}, "notes_on_the_results": {"notes": ["There are imaginary modes at 1 of the 12 wavevectors that were calculated. The lowest calculated mode is 68i cm⁻¹ at q = (1/2, 1/2, 0). It has 91% of its kinetic energy on O. O moves furthest. So the crystal would distort at 0 K, unless zero-point motion prevents it. Heat can make such a structure stable, which harmonic phonons can't show.", "The sums over the modes don't count as values, since they need every mode to be real. With every imaginary mode, which is 0.1% of all, taken as a real one of the same size, the sums over the zone give a mean frequency of 328 cm⁻¹, a zero-point energy of 61.0 meV per atom, and at 298 K an entropy of 23.0 and a heat capacity of 19.7 J/(K·mol of atoms). The lowest gap in the spectrum runs from 465 to 510 cm⁻¹."]}, "run_times": {"this_property": ["Our DFT code, r²SCAN single point (22 atoms, 48 k-points): 26 s on 4 vCPUs (AMD EPYC).", "Our DFT code, r²SCAN single point, 327 runs: from 7 s (22 atoms, 48 k-points) to 2.4 min (132 atoms, 8 k-points) on 16 vCPUs, summing to 3.9 h.", "Our DFT code, r²SCAN DFPT permittivity and Born charges with their ground state (22 atoms, 40 k-points, further k-points of its own for the field's response): 29 s on 16 vCPUs (AMD EPYC).", "phonopy, phonon spectrum and thermal properties from given force constants (22 atoms): 15 s on 4 vCPUs (Intel Xeon).", "phonopy, phonon density of states from given force constants (22 atoms): 6 s on 4 vCPUs (Intel Xeon).", "phonopy, phonon dispersion from given force constants (22 atoms): 2 s on 4 vCPUs (Intel Xeon).", "Together these used 62 vCPU-hours."]}}